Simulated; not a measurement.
{"property": "binding energies and charge levels of a defect pair", "host": "zinc-blende GaAs", "formula": "GaAs", "space_group": "F-43m", "defect": "Se on a site of As next to Sn on a site of Ga", "symbol": "Se_As–Sn_Ga", "method": "The defects' values and the gaps are calculated by DFT, and not measured. The main ones are the hybrid HSE06's, with r²SCAN's beside them where those were obtained. The program is the DFT code, a plane-wave PAW code, at 420 eV, with one mean-value k-point in each supercell. In every functional the cell is held at r²SCAN's lattice, and the host's sites and the distances between them are r²SCAN's. At each charge r²SCAN relaxed many starts in the small cell (sites, bonds made or broken, spins and random moves), and the best of those in the main cell. HSE06 then relaxed the best few at the charges that might be stable, with further starts where a carrier might settle on one atom. In the main cell the lowest states' energies add r²SCAN's change from that k-point to a 2×2×2 mesh. Charged cells have Kumagai and Oba's correction (Phys. Rev. B 89, 195205), by our own code, with the static permittivity. Band edges are the perfect crystal's in the same functional, a hybrid's from a coarse mesh plus r²SCAN's change to a fine one, and they aren't shifted to the measured gap. As a check of the size, r²SCAN's lowest structures were relaxed again in the large cell. There is no spin–orbit coupling, dispersion term or vibrational energy. Each run's spin is collinear and fixed. Open shells with no net spin were tried only on dangling bonds in a covalent crystal, or where some moments had turned over by themselves. Holes on separate anions were mostly tried only with parallel spins, so their net spin is undecided.", "known_error": "Against 60 measured levels of pairs, most of them in Si and none a deep one in an oxide, this method's HSE06 missed by 0.09 eV on average and by at most 0.42, so close levels or spins may be in the wrong order, and 14 of the 60 came out metastable or at or beyond a band's edge. Against 18 measured binding energies HSE06 missed by 0.21 eV on average and by at most 0.74, nearly always binding too strongly. Other functionals' values weren't checked against measurements. Levels in wide-gap oxides and nitrides are probably less sure, since they move with the share of exact exchange. The large cell moved about 95% of r²SCAN's levels and bindings by 0.09 eV or less, though it tends to move a layered host's further. Searching 61 defects again, with three times the random moves, found a lower state in HSE06 for 5 of them, by 0.2 to 0.5 eV, and at 7 of 183 stable charges.", "definitions": "The two parts are nearest neighbours of their kinds of site, and an interstitial lies beside its partner or on an atom beside it. A binding energy is the separate parts' energy less the pair's, so it's positive where they attract. At a fixed charge the parts share it in the cheapest way that their counted states allow, which may leave a hole (h⁺) or an electron (e⁻) to the crystal. At a given Fermi level each has its own stable charge, and electrons come and go at that level. A neutral defect is the lowest of its neutral state and its charged ones with their carriers given to the crystal, at the band's edge or self-trapped. Each charge has the lowest sites, shape and spin that were found for it, so a level may join states on unlike sites. Levels are thermodynamic. Stable charges, structures and unlabelled values are HSE06's. A level at or just beyond an edge is of a localised state, and may lie inside the real gap, above all where HSE06's is too narrow. Another functional's values are for the same charges, from its own valence band, and may lie outside its own gap. They're left out where no such state was obtained in it, or its lowest isn't counted. A state isn't counted if a carrier has over 30% of its weight spread on the far half of the atoms, so shallow, hydrogen-like levels are missing, and such a donor or acceptor shows as charged across the gap. Nor is one in which the host breaks down at an extreme charge, by joining its anions with more holes than the parts bring or by further atoms leaving their sites, though most that have a milder charge's shape do count, as do most pairs with v_O at +2. Such states weren't searched in full. A state's energy is its cell's less the perfect cell's, with its electrons exchanged at the valence band's top and no reservoir for its atoms. Its nearest atoms are in Å from its middle. An atom's moment is the spin in its share of the cell, which can be a neighbour's dangling bond's. A small v is a vacancy.", "notes_with_values_in_HSE06_unless_they_name_another_method": [], "band_gap_eV": {"HSE06": 1.35, "r2SCAN": 0.96}, "binding_energies": {"at_fixed_charge": [{"reaction": "Se_As(+1) + Sn_Ga(+1) → Se_As–Sn_Ga(+2)", "binding_eV": {"HSE06": -0.48, "r2SCAN": -0.46, "r2SCAN_in_the_large_cell": -0.46}}, {"reaction": "Se_As(+1) + Sn_Ga(+1) + 2 e⁻ → Se_As–Sn_Ga(0)", "binding_eV": {"HSE06": 0.15}}], "by_fermi_level_in_HSE06": [{"fermi_level": "the valence band's top", "reaction": "Se_As(+1) + Sn_Ga(+1) → Se_As–Sn_Ga(+2)", "binding_eV": {"HSE06": -0.48}}, {"fermi_level": "mid-gap", "reaction": "Se_As(+1) + Sn_Ga(+1) → Se_As–Sn_Ga(+2)", "binding_eV": {"HSE06": -0.48}}, {"fermi_level": "the conduction band's bottom", "reaction": "Se_As(+1) + Sn_Ga(+1) + 2 e⁻ → Se_As–Sn_Ga(0)", "binding_eV": {"HSE06": 0.15}}], "between_neutral_defects_in_HSE06": {"binding_eV": {"HSE06": 0.15}, "with_their_carriers_in_the_crystal": ["Se_As(+1)", "Sn_Ga(+1)"]}, "further_apart_in_r2SCAN": {"charge": 2, "about": "Some pairings beyond nearest neighbours, on the nearest pair's kinds of site, each relaxed once at its spin, with no search. A negative energy means that it's bound more strongly.", "pairings": [{"sites_apart_Å": 4.7, "energy_above_the_nearest_pair_eV": {"r2SCAN": -0.23}}]}}, "stable_charges_in_HSE06": [2, 0], "charge_transition_levels": [{"transition": "(+2/0)", "above_valence_band_eV": {"HSE06": 1.04, "r2SCAN": 0.82, "r2SCAN_in_the_large_cell": 0.81}, "below_conduction_band_in_HSE06_eV": 0.31}], "levels_of_metastable_charges_between": [{"transition": "(+2/+1)", "above_valence_band_eV": {"HSE06": 1.08, "r2SCAN": 0.81, "r2SCAN_in_the_large_cell": 0.81}, "below_conduction_band_in_HSE06_eV": 0.27}, {"transition": "(+1/0)", "above_valence_band_eV": {"HSE06": 0.99, "r2SCAN": 0.83, "r2SCAN_in_the_large_cell": 0.82}, "below_conduction_band_in_HSE06_eV": 0.36}], "parts_alone": {"Se_As": {"stable_charges_in_HSE06": [1], "charge_transition_levels": []}, "Sn_Ga": {"stable_charges_in_HSE06": [1], "charge_transition_levels": []}}, "states": [{"method": "HSE06, with r²SCAN's change to the finer mesh in its energy", "charge": 2, "stable_for_fermi_levels_eV": [0.0, 1.04], "net_spin_μB": 0, "structure": "One Se lies on a 4-fold site of As, with 3 Ga at 2.59 Å and 1 Sn at 2.66 Å. One Sn lies on a 4-fold site of Ga, with 3 As at 2.58 Å and 1 Se at 2.66 Å. Those two atoms are 2.66 Å apart.", "energy_eV": {"HSE06": -2858.195}, "of_which_Kumagai_Oba_correction_eV": 0.414, "nearest_atoms": ["Se 0.77 -0.77 -0.76", "Sn -0.77 0.77 0.76", "As 0.81 2.21 2.21", "As -2.21 -0.81 2.21", "As -2.21 2.21 -0.82", "Ga 2.23 -2.23 0.80", "Ga 2.23 0.79 -2.23", "Ga -0.79 -2.23 -2.23"]}, {"method": "HSE06, with r²SCAN's change to the finer mesh in its energy", "charge": 1, "stable_for_fermi_levels_eV": null, "net_spin_μB": 1, "structure": "One Se lies 0.42 Å from a 4-fold site of As, with 3 Ga at 2.50 to 2.51 Å and 1 Sn at 2.85 Å. One Sn lies on a 4-fold site of Ga, with 3 As at 2.62 to 2.63 Å and 1 Se at 2.85 Å. Those two atoms are 2.85 Å apart. Its largest moments, in μB, are 0.27 on Sn, 0.19 on Se, 0.10 on As and 0.10 on As.", "energy_eV": {"HSE06": -2857.117}, "of_which_Kumagai_Oba_correction_eV": 0.12}, {"method": "HSE06, with r²SCAN's change to the finer mesh in its energy", "charge": 0, "stable_for_fermi_levels_eV": [1.04, 1.35], "net_spin_μB": 0, "structure": "One Se lies between the sites, with 3 Ga at 2.46 Å. One Sn lies 0.35 Å from a 4-fold site of Ga, with 3 As at 2.67 to 2.68 Å and 1 Se at 3.20 Å. A 4-fold site of As is empty, 1.10 Å from the Se and 2.10 Å from the Sn. Those two atoms are 3.20 Å apart.", "energy_eV": {"HSE06": -2856.124}, "of_which_Kumagai_Oba_correction_eV": 0, "nearest_atoms": ["Se 0.82 -0.82 -0.84", "Sn -1.01 1.01 1.04", "Ga -1.27 -1.74 -1.75", "Ga 1.74 1.27 -1.75", "Ga 1.73 -1.73 1.26", "As 0.17 2.72 2.71", "As -2.72 -0.17 2.71", "As -2.71 2.71 -0.18", "As 3.12 -0.20 -3.12", "As 0.20 -3.12 -3.12", "As 3.12 -3.12 -0.20"], "next_state_found": {"method": "HSE06, with r²SCAN's change to the finer mesh in its energy", "higher_by_eV": {"HSE06": 0.24}, "net_spin_μB": 0, "structure": "One Se lies on a 4-fold site of As, with 3 Ga at 2.49 Å. One Sn lies between the sites, with 3 As at 2.61 Å and 3 Ga at 3.09 Å. A 4-fold site of Ga is empty, 2.37 Å from the Se and 1.34 Å from the Sn. Those two atoms are 3.71 Å apart."}}], "search": {"charges_tried": [-2, -1, 0, 1, 2, 3, 4], "r2SCAN_relaxations_in_the_small_cell": 299, "r2SCAN_relaxations_in_the_main_cell": 30, "HSE06_relaxations": 9}, "host_crystal": {"lattice": "relaxed in r²SCAN", "primitive_cell_Å": ["2.8335 -2.8335 0.0000", "-2.8335 0.0000 -2.8333", "2.8335 2.8335 0.0000"], "atoms_Å": ["Ga 0.0000 0.0000 0.0000", "As 1.4167 -1.4167 -1.4167"], "static_permittivity_in_r2SCAN_xx_yy_zz": [13.6, 13.6, 13.6], "supercells": {"small": {"atoms": 64, "nearest_image_Å": 11.3}, "main": {"atoms": 216, "nearest_image_Å": 17.0, "matrix": [[3, 6, 3], [3, 0, 3], [3, 0, -3]], "k_point": [0.23, -0.23, -0.25]}, "large": {"atoms": 440, "nearest_image_Å": 23.7}}}, "run_times": ["search of many r²SCAN relaxations, four at a time, in the small cell, 11 runs (64 atoms): 673 to 2,164 s each on 16 vCPUs (AMD EPYC).", "r²SCAN relaxation, in the main cell: 72 s on 32 vCPUs (AMD EPYC).", "r²SCAN relaxation, in the main cell, 31 runs: 6 to 32 s each on one H100.", "HSE06 band edges, in the primitive cell (2 atoms): 15 s on 32 vCPUs (AMD EPYC).", "r²SCAN band edges, in the primitive cell, 2 runs (2 atoms): 6 to 25 s each on 32 vCPUs (AMD EPYC).", "HSE06 relaxation, in the main cell, 10 runs: 16 to 51 s each on one H100.", "r²SCAN single point, in the main cell on 2×2×2 k-points: 273 s on 32 vCPUs (AMD EPYC).", "r²SCAN single point, in the main cell on 2×2×2 k-points, 13 runs: 10 to 21 s each on one H100.", "r²SCAN single point, in the main cell, 4 runs: 5 to 8 s each on one H100.", "r²SCAN relaxation, in the large cell, 4 runs: 14 to 35 s each on one H100."]}